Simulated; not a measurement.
{"formula": "Ca6TeS4", "space_group": "Cmcm", "property": "relaxed structure and formation energy", "method": {"name": "r²SCAN+rVV10", "program": "dft", "known_error": "On compounds with a large volume per atom in our tests, it missed measured formation enthalpies by 0.06 eV per atom and volumes by 1.7% on average. Its competing phases and elements may have used any of our builds. Put on one zero, their energies agreed within 0.13 meV per atom in nine of ten, but about one magnetic run in fifty ended in another state."}, "notes": ["A learned potential took the relaxation's first steps, and DFT finished it. No distortion of lower symmetry was looked for, except any that an order of spins or orbitals brings, so the crystal may be unstable against one.", "The states at the Fermi level are averaged over about 0.1 eV.", "A label such as Ca1 counts that element's sites, in the structure's order.", "The formation energy is relative to fcc Ca, trigonal Te and orthorhombic S₈.", "Our list of phases has no other structure of this formula, so none was compared."], "structure": {"cell": {"a": 4.076, "b": 13.34, "c": 20.496}, "sites": [["Ca", "4a", 0, 0, 0], ["Ca", "4c", 0, 0.1579, 0.25], ["Ca", "8f", 0, 0.2722, 0.5804], ["Ca", "8f", 0, 0.4643, 0.1602], ["Te", "4c", 0, 0.837, 0.25], ["S", "8f", 0, 0.0956, 0.1221], ["S", "8f", 0, 0.3635, 0.0434]], "relaxed_in": "r²SCAN+rVV10", "before_relaxation": {"source": "a calculated one from the Alexandria database", "space_group": "Cmcm", "cell": {"a": 4.104, "b": 13.472, "c": 20.686}, "sites": [["Ca", "4a", 0, 0, 0], ["Ca", "4c", 0, 0.1568, 0.25], ["Ca", "8f", 0, 0.2728, 0.5801], ["Ca", "8f", 0, 0.4655, 0.1605], ["Te", "4c", 0, 0.838, 0.25], ["S", "8f", 0, 0.096, 0.1214], ["S", "8f", 0, 0.3635, 0.0439]]}}, "values": {"formation_energy_eV_per_atom": -2.075, "energy_above_hull_meV_per_atom": 83, "cohesive_energy_eV_per_atom": 4.63, "band_gap_eV": 0.0, "states_at_fermi_level_per_eV_per_atom": 0.3, "unenhanced_sommerfeld_coefficient_mJ_per_K2_per_mol_of_atoms": 0.71, "density_g_per_cm3": 2.96, "volume_Å3_per_atom": 25.33, "magnetic_order": "antiferromagnetic", "kind_of_order_is_decided_in_this_method": true, "net_moment_μB_per_formula_unit": 0.0, "formation_energy_with_spin_orbit_eV_per_atom": -2.073, "band_gap_with_spin_orbit_eV": 0.0, "states_at_fermi_level_with_spin_orbit_per_eV_per_atom": 0.3, "dimensions_of_bonding": 3, "is_polar": false, "nearest_neighbours_Å": {"Ca–S": 2.75, "Ca–Te": 3.14}, "neighbours": {"Ca1": "6 S (2 at 2.81 and 4 at 2.87 Å) [CaS₆ octahedron]", "Ca2": "2 S at 2.75 Å (145° apart) and 2 Te at 3.14 Å [CaS₂Te₂, with angles of 81, 103 and 145°]", "Ca3": "5 S (1 at 2.81 and 4 at 2.83 Å) and 1 Te at 3.77 Å [CaS₅Te octahedron, uneven bonds]", "Ca4": "3 S (1 at 2.75 and 2 at 2.80 Å) and 2 Te at 3.23 Å [CaS₃Te₂ square pyramid]", "Te": "8 Ca (2 at 3.14, 4 at 3.23 and 2 at 3.77 Å)", "S1": "6 Ca at 2.75 to 2.83 Å", "S2": "6 Ca at 2.75 to 2.87 Å"}, "shortest_distances_of_other_pairs_Å": {"Ca–Ca": 3.68}, "lowest_mixture_of_other_formulas": [{"formula": "CaS", "space_group": "Fm-3m", "share_of_atoms": 0.727, "formation_energy_eV_per_atom": -2.485, "structure_is_from": "the Materials Project"}, {"formula": "CaTe", "space_group": "Fm-3m", "share_of_atoms": 0.182, "formation_energy_eV_per_atom": -1.927, "structure_is_from": "the Materials Project"}, {"formula": "Ca", "share_of_atoms": 0.091}], "energy_above_that_mixture_meV_per_atom": 83}, "notes_on_the_results": {"notes": ["The values with spin–orbit coupling rest on a further run, with no atom moved and the spins started along c. All the others leave it out. The coupling's change in the states at the Fermi level is only rough, above all near a band's edge, since its tetrahedra aren't corrected for the bands' curvature.", "The hull is built from a list of measured and predicted phases of these elements, in the same method. Most of those were relaxed by a learned potential and then loosely by DFT, which in a few left the potential's cell as it was. Unlike the crystal, the competing phases and elements weren't searched for opposed orders of spins that no one atom holds, which could lower some of them.", "Through its 0 to 2 Te and 2 to 6 S, each Ca shares edges with 6 to 12 Ca, and corners with 6 to 12 Ca (Ca–S/Te–Ca 81 to 179°).", "Each spin is spread over several atoms or lies between them. The spin density's absolute value adds up to 0.91 μB per formula unit, and the moments within atomic spheres, without their signs, to 0.22. The state that counts as parallel spins has a net moment of 0.82 μB per formula unit. DFT often gives a metal weak moments that the real one lacks, so this one's may not be real.", "Its Fermi level lies about 0.5 eV above a gap of about 0.7 eV, with 4 electrons between them for every 44 atoms."]}, "run_times": {"relaxation_and_ground_state": ["The learned potential PET-MAD, first guess at the structure, which DFT may not use (22 atoms): 12 s on 4 vCPUs (AMD EPYC).", "r²SCAN+rVV10 single point, 13 runs: from 8 s (22 atoms, 24 k-points, spin-polarised) to 2.1 min (44 atoms, 48 k-points, spin-polarised, light settings) on 16 vCPUs, summing to 8.2 min.", "r²SCAN+rVV10 relaxation, 2 runs (22 atoms, 96 k-points): 18 s (5 steps) and 28 s (spin-polarised, 6 steps) on 16 vCPUs (AMD EPYC).", "r²SCAN+rVV10 single point, 30 runs (spin-polarised): from 12 s (22 atoms, 40 k-points, light settings) to 9.8 min (44 atoms, 40 k-points, light settings) on 16 vCPUs (Intel Xeon), summing to 58 min.", "r²SCAN+rVV10 single point with band energies (44 atoms, 80 k-points, bands at 74 k-points, spin-polarised): 3.3 min on 16 vCPUs (Intel Xeon).", "r²SCAN+rVV10 single point with density of states (44 atoms, 24 k-points, 192-point k-mesh for the density of states, spin-polarised): 2.0 min on 16 vCPUs (Intel Xeon).", "r²SCAN+rVV10+SOC single point with density of states (44 atoms, 24 k-points, 192-point k-mesh for the density of states): 72 min on 16 vCPUs (Intel Xeon).", "Together these used 38 vCPU-hours."]}}